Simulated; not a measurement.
{"formula": "Cs3SnPS7", "space_group": "P-1", "property": "relaxed structure and formation energy", "method": {"name": "r²SCAN+rVV10", "program": "dft"}, "notes": ["The values with spin–orbit coupling rest on a further run, with no atom moved. All the others leave it out.", "The hull is built from a list of measured and predicted phases of these elements, in the same method. Most of those were relaxed by a learned potential and then loosely by DFT, which in a few left the potential's cell as it was.", "A label such as Cs1 counts that element's sites, in the structure's order.", "Our list of phases has no other structure of this formula, so none was compared.", "The gap in r²SCAN+rVV10 is typically 20 to 30% too narrow, by our tests."], "structure": {"cell": {"a": 7.223, "b": 9.333, "c": 11.959, "alpha": 79.04, "beta": 87.58, "gamma": 69.88}, "sites": [["Cs", "2i", 0.0527, 0.462, 0.3012], ["Cs", "2i", 0.3341, 0.8841, 0.0983], ["Cs", "2i", 0.3647, 0.8106, 0.4739], ["Sn", "2i", 0.4136, 0.5911, 0.8622], ["P", "2i", 0.2149, 0.0563, 0.7216], ["S", "2i", 0.0279, 0.9207, 0.7128], ["S", "2i", 0.072, 0.776, 0.8689], ["S", "2i", 0.1453, 0.1897, 0.565], ["S", "2i", 0.1422, 0.1664, 0.8526], ["S", "2i", 0.3146, 0.4149, 0.0229], ["S", "2i", 0.4763, 0.4825, 0.6987], ["S", "2i", 0.49, 0.8941, 0.7403]], "relaxed_in": "r²SCAN+rVV10", "before_relaxation": {"source": "a guess, made by putting other elements into another crystal's structure, and relaxing or resizing it with learned potentials", "space_group": "P-1", "cell": {"a": 7.364, "b": 9.574, "c": 12.183, "alpha": 78.15, "beta": 88.06, "gamma": 69.5}, "sites": [["Cs", "2i", 0.049, 0.4657, 0.2931], ["Cs", "2i", 0.3256, 0.8867, 0.1049], ["Cs", "2i", 0.3629, 0.812, 0.476], ["Sn", "2i", 0.4141, 0.5858, 0.8644], ["P", "2i", 0.228, 0.0557, 0.7186], ["S", "2i", 0.0417, 0.926, 0.7106], ["S", "2i", 0.0849, 0.7784, 0.8645], ["S", "2i", 0.1422, 0.1952, 0.5664], ["S", "2i", 0.1636, 0.1578, 0.8496], ["S", "2i", 0.3301, 0.4046, 0.02], ["S", "2i", 0.4842, 0.4847, 0.7034], ["S", "2i", 0.4997, 0.9007, 0.7296]]}}, "values": {"formation_energy_eV_per_atom": -0.97, "energy_above_hull_meV_per_atom": 0, "cohesive_energy_eV_per_atom": 3.54, "band_gap_eV": 2.44, "gap_is_direct": false, "least_direct_gap_eV": 2.52, "density_g_per_cm3": 3.45, "volume_Å3_per_atom": 30.96, "magnetic_order": "none", "formation_energy_with_spin_orbit_eV_per_atom": -0.97, "band_gap_with_spin_orbit_eV": 2.45, "least_direct_gap_with_spin_orbit_eV": 2.52, "dimensions_of_bonding": 3, "is_polar": false, "nearest_neighbours_Å": {"P–S": 1.99, "S–S": 2.05, "Sn–S": 2.33, "Cs–S": 3.44}, "neighbours": {"Cs1": "9 S at 3.44 to 3.89 Å [1 more S at 4.52 Å]", "Cs2 and Cs3": "9 S at 3.52 to 3.86 Å [more S from 4.37 Å]", "Sn": "5 S (4 at 2.33 to 2.53 and 1 at 3.14 Å) [1 more S at 3.58 Å]", "P": "4 S at 1.99 to 2.16 Å", "S1": "1 S at 2.05 Å, 1 P at 2.16 Å (S–S–P 104°) and 4 Cs at 3.58 to 3.85 Å", "S2": "1 S at 2.05 Å, 1 Sn at 2.49 Å (S–S–Sn 104°) and 3 Cs (1 at 3.58, 1 at 3.62 and 1 at 3.86 Å)", "S3": "1 P at 2.02 Å and 5 Cs at 3.55 to 3.73 Å", "S4": "1 P at 1.99 Å and 4 Cs at 3.44 to 3.71 Å", "S5": "2 Sn at 2.42 and 2.53 Å (89° apart) and 2 Cs at 3.56 and 3.78 Å", "S6": "1 Sn at 2.33 Å and 5 Cs at 3.55 to 3.67 Å", "S7": "1 P at 2.03 Å, 1 Sn at 3.14 Å (P–S–Sn 103°) and 4 Cs at 3.63 to 3.89 Å"}, "shortest_distances_of_other_pairs_Å": {"Sn–Sn": 3.47, "Cs–P": 3.98}, "lowest_mixture_of_other_formulas": [{"formula": "Cs4P2S9", "space_group": "C2/c", "share_of_atoms": 0.417, "formation_energy_eV_per_atom": -0.973, "structure_is_by_analogy": true}, {"formula": "CsSnS3", "space_group": "P-1", "share_of_atoms": 0.278, "formation_energy_eV_per_atom": -0.875, "structure_is_from": "the Materials Project"}, {"formula": "Cs3PS4", "space_group": "Pnma", "share_of_atoms": 0.222, "formation_energy_eV_per_atom": -1.246, "structure_is_from": "OQMD"}, {"formula": "SnS2", "space_group": "P-3m1", "share_of_atoms": 0.083, "formation_energy_eV_per_atom": -0.521, "structure_is_from": "the Materials Project"}], "energy_above_that_mixture_meV_per_atom": -1}, "notes_on_the_results": {"notes": ["DFT reaches this structure both by itself and after a learned potential has taken the relaxation's first steps. No distortion of lower symmetry was looked for, except any that an order of spins or orbitals brings, so the crystal may be unstable against one.", "Through its 5 S, Sn shares an edge with 1 Sn, and a corner with 1 P. Through its 4 S, P shares a corner with 1 Sn. That count leaves out Cs.", "The formation energy is relative to bcc Cs, grey Sn, black P (measured enthalpies usually start from red P or else from white P, which lies higher) and orthorhombic S₈.", "No moments survive from a start with parallel spins.", "The band gap is indirect, from the zone-boundary point k = (0.5, 0.5, 0.5) to the zone-boundary point k = (0.5, 0, −0.5). The least direct gap lies at the zone-boundary point k = (0.5, 0, −0.5). Here k is in the reciprocal axes of the conventional cell."], "on_the_method": {"known_error": "On compounds with a large volume per atom in our tests, it missed measured formation enthalpies by 0.06 eV per atom and volumes by 1.7% on average. Its competing phases and elements may have used any of our builds. Put on one zero, their energies agreed within 0.13 meV per atom in nine of ten, but about one magnetic run in fifty ended in another state."}}, "run_times": {"relaxation_and_ground_state": ["The learned potential PET-MAD, first guess at the structure, which DFT may not use (24 atoms): 13 s on 4 vCPUs (Intel Xeon).", "r²SCAN+rVV10 single point, 4 runs (24 atoms): from 5 s (12 k-points) to 23 s (18 k-points, spin-polarised) on 16 vCPUs, summing to 56 s.", "r²SCAN+rVV10 relaxation, 2 runs (24 atoms): 13 s (12 k-points, 7 steps) and 44 s (18 k-points, 10 steps) on 16 vCPUs.", "r²SCAN+rVV10 single point with band energies, 3 runs (24 atoms, 18 k-points): from 11 s (bands at 15 k-points) to 32 s (bands at 65 k-points) on 16 vCPUs, summing to 59 s.", "r²SCAN+rVV10+SOC single point with band energies (24 atoms, 12 k-points, bands at 11 k-points): 15 s on 16 vCPUs (AMD EPYC).", "Together these used 51 vCPU-minutes."]}}